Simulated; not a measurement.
{"material": "W on AlSb(001)", "family": "semiconductors under one contact", "design": {"semiconductor": "AlSb", "face": "(001)", "contact": "W"}, "name": "W on AlSb(001)", "semiconductor": "AlSb", "semiconductor_face": "(001)", "contact": "W", "contact_structure": "bcc", "contact_space_group": "Im-3m", "spin": "none, so any magnetic order is left out", "terminating_element": null, "segregated_element": null, "method": "Periodic cells of alternating semiconductor and contact, each with two interfaces and its own orientation of the contact, which takes the strain. The learned potential PET-MAD chose each cell's endings and arrangement. Our DFT code then relaxed all but the semiconductor's middle in r²SCAN (PAW, 480 eV). A barrier joins r²SCAN's Fermi level to the bulk's HSE06 band edges through the electrostatic potential in that middle, with spin–orbit coupling in the valence edge. It and the interface energy are means of the cell's two interfaces. The interface energy is against the bulk semiconductor and the strained contact, whose strain energy is the learned potential's, at the chemical potentials given, which are in the middle of any range that is left free, and against the pure element for any added atoms. That with no reservoir has each cell at the potentials that favour it least, of those that the two crystals allow. A relaxation has settled once its forces are under 0.12 eV/Å and the next step promises under 0.03 eV, or once they are under 0.35 eV/Å and two steps have gained under 0.03 eV.", "check_against_measurements": {"summary": "The calculated electron barriers were compared with 84 published values, for cleanly laid metals and a few silicides on 16 semiconductors, and their difference between two semiconductors under one contact was 0.42 eV off (root mean square), or 0.38 eV without two partly finished cases. Diamond, SiC, GaN and ZnO were then set aside, as their barriers had been 0.6 to 1.2 eV off in separate checks of changing the contact, and on the other eleven it was 0.30 eV off, against 0.58 eV for predicting none, with barriers that were 0.16 eV too low on average, and nearly 0.4 eV on ZnS, ZnTe and CdTe. The difference between two contacts on one III–V crystal was worse than predicting none, and so was that between two nitrides or other such compounds on Si or Ge. On Ge, counting a later comparison, six of the seven contacts that were calculated under 0.35 eV measure 0.49 to 0.60. The ordered alloys, InAs, GaSb, AlSb, AlP, BP, BAs, BeTe, CdSe, the polar faces of CdS, compound contacts on any of these but Si and Ge, hole barriers, interface energies and the effect of changing the face are unchecked.", "properties": {"electron barrier": {"bar": "missed, with an error in a change of 0.42 eV, against a bar of 0.40 and 1.50 for predicting no change, once two partly finished cases are counted", "least_change_taken_as_resolved": "0.45 eV"}}, "failed": {"a barrier's change between two contacts on one III–V crystal": "an error in a change of 0.22 eV, against a bar of 0.40 and 0.17 for predicting no change", "a barrier's change between two nitrides or other such compounds on Si or Ge": "an error in a change of 0.36 eV, against a bar of 0.40 and 0.26 for predicting no change"}}, "notes": ["every interface is clean and at 0 K; the search lets the outer 3 to 4 Å of each crystal mix, which for a reactive metal can take up most or all of the contact, as that may be only 11 Å thick", "the search is short and can miss the lowest arrangement, and the barriers have no image lowering or band bending", "the k-mesh is shifted to leave out the zone's centre, so states at a band's very edge aren't sampled; a negative barrier means that the Fermi level lies in the band, and its size is rough", "VASP supplied the band edges' small steps from the k-mesh to the true extrema, and the spin–orbit shift"], "electron_barrier_eV": 0.89, "hole_barrier_eV": 0.68, "hse06_band_gap_eV": 1.57, "interface_energy_J_per_m2": null, "interface_energy_with_no_reservoir_J_per_m2": null, "values_are": "means over the cells", "cells_without_a_result": 0, "barrier_standard_error_eV": 0.1, "barrier_standard_error_is": "from these cells' scatter", "chemical_potentials_against_the_elements_eV": {"Al": -0.27, "Sb": -0.27, "W": 0.0}, "cells": [{"contact_face": "(100)", "contact_strains_percent": [-2.5, -2.5], "area_angstrom2": 38.2, "formula": "Al18Sb18W32", "electron_barrier_eV": 1.05, "hole_barrier_eV": 0.52, "interface_energy_J_per_m2": null, "k_mesh": [4, 4, 1], "largest_force_eV_per_angstrom": 0.079, "relaxation_settled": true, "thickest_mixed_layer_angstrom": 0.0, "contact_atoms": 32, "contact_atoms_over_3.6_angstrom_from_the_semiconductors": 16, "structure_from_the_learned_potential": {"lattice_angstrom": [[4.37, 4.37, 0.0], [-4.37, 4.37, 0.0], [-2.183, -0.005, 38.436]], "species": ["W", "W", "W", "W", "W", "W", "W", "W", "W", "W", "W", "W", "Al", "Al", "Sb", "Sb", "Al", "Sb", "Sb", "Al", "Al", "Sb", "Sb", "Al", "Al", "Sb", "Sb", "Al", "Al", "Sb", "Sb", "Al", "Al", "Sb", "Sb", "Al", "Al", "Sb", "Sb", "Al", "Al", "Sb", "Sb", "Al", "Sb", "Sb", "Al", "Al", "W", "W", "W", "W", "W", "W", "W", "W", "W", "W", "W", "W", "W", "W", "W", "W", "W", "W", "W", "W"], "cartesian_positions_angstrom": [[-2.187, 6.56, -17.589], [-0.002, 4.374, -17.578], [-4.373, 4.374, -17.578], [-2.188, 2.19, -17.57], [0.003, 6.561, -15.971], [-0.008, 2.192, -15.972], [2.182, 4.386, -15.958], [-2.188, 4.368, -15.958], [-2.187, 6.56, -14.436], [-0.003, 4.374, -14.382], [-4.373, 4.375, -14.383], [-2.186, 2.19, -14.271], [2.183, 4.323, -12.843], [-2.187, 4.429, -12.843], [-0.113, 6.564, -12.499], [0.108, 2.19, -12.498], [2.18, 6.558, -11.007], [2.184, 4.132, -10.027], [-2.187, 4.614, -10.026], [4.367, 4.373, -8.504], [-0.002, 4.371, -8.505], [-0.016, 2.187, -6.957], [0.017, 6.557, -6.957], [-2.185, 2.185, -5.408], [2.185, 2.185, -5.408], [-2.185, 4.37, -3.863], [2.185, 4.37, -3.863], [0.0, 0.0, -2.318], [0.0, 4.37, -2.318], [0.0, 2.185, -0.772], [0.0, 6.555, -0.772], [2.185, 6.555, 0.772], [2.185, 2.185, 0.772], [-2.185, 4.37, 2.318], [2.185, 4.37, 2.318], [0.0, 0.0, 3.863], [0.0, 4.37, 3.863], [0.0, 2.185, 5.408], [0.0, 6.555, 5.408], [-2.186, 2.185, 6.956], [2.184, 2.184, 6.956], [-2.428, 4.369, 8.478], [2.426, 4.369, 8.477], [-0.002, 4.372, 9.465], [0.001, 2.069, 10.949], [0.004, 6.668, 10.949], [-2.232, 4.367, 11.292], [2.243, 4.366, 11.289], [0.004, 4.368, 12.719], [-2.182, 2.183, 12.834], [-2.182, 6.554, 12.835], [-4.367, 4.368, 12.888], [-2.174, 4.368, 14.412], [2.178, 4.369, 14.412], [0.002, 2.189, 14.425], [0.002, 6.548, 14.425], [0.0, 4.367, 16.022], [-2.185, 6.553, 16.03], [-2.185, 2.182, 16.03], [-4.37, 4.367, 16.041], [0.0, 2.184, 17.632], [-2.184, 4.368, 17.63], [2.185, 4.368, 17.63], [0.0, 6.552, 17.632], [2.184, 6.554, 19.256], [0.0, 8.738, 19.258], [0.0, 4.369, 19.257], [-2.184, 6.554, 19.256]]}, "structure_relaxed_in_r2scan": {"lattice_angstrom": [[4.37, 4.37, 0.0], [-4.37, 4.37, 0.0], [-2.176, -0.009, 38.43]], "species": ["W", "W", "W", "W", "W", "W", "W", "W", "W", "W", "W", "W", "Al", "Al", "Sb", "Sb", "Al", "Sb", "Sb", "Al", "Al", "Sb", "Sb", "Al", "Al", "Sb", "Sb", "Al", "Al", "Sb", "Sb", "Al", "Al", "Sb", "Sb", "Al", "Al", "Sb", "Sb", "Al", "Al", "Sb", "Sb", "Al", "Sb", "Sb", "Al", "Al", "W", "W", "W", "W", "W", "W", "W", "W", "W", "W", "W", "W", "W", "W", "W", "W", "W", "W", "W", "W"], "cartesian_positions_angstrom": [[-2.19, 6.562, -17.575], [-0.004, 4.377, -17.553], [-4.375, 4.377, -17.553], [-2.19, 2.192, -17.537], [-0.007, 6.562, -15.946], [-0.003, 2.192, -15.946], [2.18, 4.381, -15.931], [-2.19, 4.373, -15.928], [-2.19, 6.56, -14.409], [-0.006, 4.377, -14.35], [-4.373, 4.377, -14.35], [-2.19, 2.193, -14.228], [2.18, 4.335, -12.791], [-2.19, 4.418, -12.785], [-0.089, 6.562, -12.46], [0.08, 2.191, -12.459], [2.18, 6.56, -10.933], [2.182, 4.113, -10.014], [-2.188, 4.635, -10.01], [4.366, 4.372, -8.5], [-0.002, 4.372, -8.5], [-0.012, 2.187, -6.951], [0.012, 6.557, -6.951], [-2.185, 2.185, -5.408], [2.185, 2.185, -5.408], [-2.185, 4.37, -3.863], [2.185, 4.37, -3.863], [0.0, 0.0, -2.318], [0.0, 4.37, -2.318], [0.0, 2.185, -0.772], [0.0, 6.555, -0.772], [2.185, 6.555, 0.772], [2.185, 2.185, 0.772], [-2.185, 4.37, 2.318], [2.185, 4.37, 2.318], [0.0, 0.0, 3.863], [0.0, 4.37, 3.863], [0.0, 2.185, 5.408], [0.0, 6.555, 5.408], [-2.185, 2.185, 6.958], [2.186, 2.185, 6.958], [-2.439, 4.371, 8.47], [2.444, 4.371, 8.469], [0.003, 4.37, 9.402], [0.004, 2.095, 10.92], [0.004, 6.645, 10.916], [-2.225, 4.372, 11.246], [2.232, 4.372, 11.246], [0.004, 4.373, 12.681], [-2.183, 2.187, 12.811], [-2.18, 6.557, 12.811], [-4.366, 4.368, 12.868], [-2.178, 4.37, 14.391], [2.186, 4.37, 14.391], [0.004, 2.185, 14.398], [0.004, 6.556, 14.408], [0.004, 4.371, 15.996], [-2.182, 6.555, 16.012], [-2.181, 2.185, 16.012], [-4.366, 4.37, 16.035], [0.004, 2.184, 17.626], [-2.182, 4.369, 17.639], [2.19, 4.369, 17.639], [0.004, 6.554, 17.642], [2.189, 6.554, 19.253], [0.004, 8.74, 19.263], [0.004, 4.368, 19.247], [-2.181, 6.554, 19.253]]}}, {"contact_face": "(110)", "contact_strains_percent": [3.4, -2.5], "area_angstrom2": 57.3, "formula": "Al24Sb24W46", "electron_barrier_eV": 0.91, "hole_barrier_eV": 0.66, "interface_energy_J_per_m2": null, "rough_electron_barriers_at_the_semiconductors_upper_and_lower_faces_from_the_field_in_its_middle_eV": [1.18, 0.63], "k_mesh": [4, 4, 1], "largest_force_eV_per_angstrom": 0.043, "relaxation_settled": true, "thickest_mixed_layer_angstrom": 0.1, "contact_atoms": 46, "contact_atoms_over_3.6_angstrom_from_the_semiconductors": 25, "structure_from_the_learned_potential": {"lattice_angstrom": [[4.37, 4.37, 0.0], [-8.74, 4.37, 0.0], [-1.942, 2.644, 36.828]], "species": ["W", "W", "W", "W", "W", "W", "W", "W", "W", "W", "W", "W", "Al", "W", "Al", "W", "Al", "Sb", "Sb", "Sb", "Al", "Al", "Al", "Sb", "Sb", "Sb", "Al", "Al", "Al", "Sb", "Sb", "Sb", "Al", "Al", "Al", "Sb", "Sb", "Sb", "Al", "Al", "Al", "Sb", "Sb", "Sb", "Al", "Al", "Al", "Sb", "Sb", "Sb", "Al", "Al", "Al", "Sb", "Sb", "Sb", "Sb", "Sb", "Sb", "Al", "Al", "Al", "W", "W", "W", "W", "W", "W", "W", "W", "W", "W", "W", "W", "W", "W", "W", "W", "W", "W", "W", "W", "W", "W", "W", "W", "W", "W", "W", "W", "W", "W", "W", "W"], "cartesian_positions_angstrom": [[-5.793, 5.892, -14.74], [-3.603, 8.068, -14.726], [2.399, 4.254, -14.754], [0.208, 2.06, -14.751], [-0.35, 4.804, -14.69], [-2.524, 2.614, -14.692], [-5.231, 3.148, -14.648], [-3.082, 5.355, -14.619], [1.346, 3.184, -12.602], [-6.924, 4.856, -12.557], [-0.938, 0.945, -12.553], [-1.375, 3.62, -12.496], [-4.67, 6.941, -12.486], [-4.163, 4.246, -12.462], [0.686, 5.933, -12.399], [-1.984, 6.481, -12.358], [0.493, 1.863, -10.537], [-2.237, 4.713, -10.127], [2.152, 4.272, -10.098], [-6.436, 3.886, -10.046], [-4.36, 8.647, -8.543], [-0.058, 4.461, -8.523], [-4.335, 4.369, -8.51], [-4.381, 6.526, -6.934], [-0.01, 2.183, -7.024], [-4.35, 2.218, -6.929], [-2.185, 2.185, -5.408], [-2.185, 6.555, -5.408], [2.185, 2.185, -5.408], [-2.185, 4.37, -3.863], [-6.555, 4.37, -3.863], [2.185, 4.37, -3.863], [-8.74, 4.37, -2.318], [0.0, 4.37, -2.318], [-4.37, 4.37, -2.318], [0.0, 2.185, -0.772], [-4.37, 2.185, -0.772], [-4.37, 6.555, -0.772], [-2.185, 6.555, 0.772], [-6.555, 6.555, 0.772], [-2.185, 2.185, 0.772], [-6.555, 4.37, 2.318], [2.185, 4.37, 2.318], [-2.185, 4.37, 2.318], [0.0, 4.37, 3.863], [-4.37, 4.37, 3.863], [0.0, 0.0, 3.863], [-4.37, 2.185, 5.408], [-4.37, 6.555, 5.408], [0.0, 2.185, 5.408], [-6.517, 6.628, 7.009], [-2.216, 2.14, 6.951], [-2.184, 6.513, 6.996], [-5.837, 4.365, 8.385], [-2.901, 4.282, 8.442], [1.726, 4.423, 8.49], [0.451, 2.326, 10.869], [-3.995, 6.974, 10.878], [-0.565, 5.773, 10.952], [2.681, 4.709, 10.958], [-6.058, 4.632, 11.039], [-2.91, 3.852, 11.124], [0.991, 4.142, 13.106], [-4.439, 5.248, 13.132], [-1.211, 1.998, 13.156], [-2.281, 7.418, 13.158], [-3.895, 2.546, 13.233], [-5.044, 8.007, 13.24], [-7.164, 5.767, 13.244], [-1.705, 4.713, 13.278], [-0.082, 3.068, 15.401], [-6.096, 6.894, 15.41], [-8.282, 4.711, 15.412], [-3.365, 6.352, 15.412], [2.095, 5.257, 15.414], [-0.623, 5.804, 15.424], [-5.549, 4.161, 15.424], [-2.821, 3.623, 15.441], [-2.278, 7.445, 17.647], [-3.913, 2.525, 17.651], [-4.468, 5.26, 17.65], [-5.003, 7.982, 17.659], [-1.178, 1.972, 17.641], [-1.729, 4.709, 17.658], [-7.195, 5.803, 17.659], [1.01, 4.158, 17.64], [-5.56, 4.167, 19.895], [-2.821, 3.623, 19.868], [-3.382, 6.361, 19.914], [-8.283, 4.707, 19.899], [-0.079, 3.058, 19.892], [-0.645, 5.801, 19.867], [-6.097, 6.893, 19.905], [2.101, 5.251, 19.881]]}, "structure_relaxed_in_r2scan": {"lattice_angstrom": [[4.37, 4.37, 0.0], [-8.74, 4.37, 0.0], [-1.874, 2.569, 36.783]], "species": ["W", "W", "W", "W", "W", "W", "W", "W", "W", "W", "W", "W", "Al", "W", "Al", "W", "Al", "Sb", "Sb", "Sb", "Al", "Al", "Al", "Sb", "Sb", "Sb", "Al", "Al", "Al", "Sb", "Sb", "Sb", "Al", "Al", "Al", "Sb", "Sb", "Sb", "Al", "Al", "Al", "Sb", "Sb", "Sb", "Al", "Al", "Al", "Sb", "Sb", "Sb", "Al", "Al", "Al", "Sb", "Sb", "Sb", "Sb", "Sb", "Sb", "Al", "Al", "Al", "W", "W", "W", "W", "W", "W", "W", "W", "W", "W", "W", "W", "W", "W", "W", "W", "W", "W", "W", "W", "W", "W", "W", "W", "W", "W", "W", "W", "W", "W", "W", "W"], "cartesian_positions_angstrom": [[-5.908, 5.974, -14.689], [-3.725, 8.162, -14.682], [2.286, 4.326, -14.695], [0.098, 2.141, -14.721], [-0.454, 4.872, -14.674], [-2.636, 2.692, -14.667], [-5.329, 3.208, -14.571], [-3.212, 5.449, -14.566], [1.239, 3.292, -12.521], [-7.051, 4.959, -12.529], [-1.083, 1.024, -12.494], [-1.482, 3.696, -12.502], [-4.792, 7.039, -12.444], [-4.287, 4.33, -12.386], [0.57, 6.007, -12.413], [-2.103, 6.544, -12.345], [0.289, 1.978, -10.532], [-2.243, 4.766, -10.114], [2.222, 4.348, -10.061], [-6.483, 3.939, -10.063], [-4.345, 8.596, -8.484], [-0.015, 4.478, -8.56], [-4.345, 4.361, -8.518], [-4.373, 6.486, -6.905], [0.007, 2.189, -7.051], [-4.359, 2.207, -6.93], [-2.185, 2.185, -5.408], [-2.185, 6.555, -5.408], [2.185, 2.185, -5.408], [-2.185, 4.37, -3.863], [-6.555, 4.37, -3.863], [2.185, 4.37, -3.863], [-8.74, 4.37, -2.318], [0.0, 4.37, -2.318], [-4.37, 4.37, -2.318], [0.0, 2.185, -0.772], [-4.37, 2.185, -0.772], [-4.37, 6.555, -0.772], [-2.185, 6.555, 0.772], [-6.555, 6.555, 0.772], [-2.185, 2.185, 0.772], [-6.555, 4.37, 2.318], [2.185, 4.37, 2.318], [-2.185, 4.37, 2.318], [0.0, 4.37, 3.863], [-4.37, 4.37, 3.863], [0.0, 0.0, 3.863], [-4.37, 2.185, 5.408], [-4.37, 6.555, 5.408], [0.0, 2.185, 5.408], [-6.514, 6.641, 7.007], [-2.206, 2.13, 6.945], [-2.185, 6.512, 7.004], [-5.844, 4.369, 8.39], [-2.938, 4.279, 8.414], [1.742, 4.428, 8.479], [0.387, 2.322, 10.898], [-4.038, 6.983, 10.894], [-0.629, 5.739, 10.938], [2.535, 4.739, 11.001], [-6.053, 4.565, 11.067], [-2.976, 3.878, 11.113], [0.948, 4.122, 13.134], [-4.507, 5.271, 13.162], [-1.252, 1.998, 13.18], [-2.356, 7.424, 13.192], [-3.943, 2.543, 13.185], [-5.094, 8.006, 13.239], [-7.213, 5.764, 13.247], [-1.759, 4.718, 13.257], [-0.136, 3.066, 15.406], [-6.148, 6.895, 15.426], [-8.336, 4.714, 15.424], [-3.411, 6.348, 15.414], [2.035, 5.261, 15.415], [-0.679, 5.801, 15.424], [-5.588, 4.153, 15.424], [-2.88, 3.618, 15.432], [-2.32, 7.443, 17.645], [-3.958, 2.525, 17.641], [-4.513, 5.262, 17.653], [-5.047, 7.979, 17.656], [-1.233, 1.977, 17.643], [-1.774, 4.708, 17.653], [-7.244, 5.805, 17.657], [0.957, 4.163, 17.644], [-5.604, 4.164, 19.879], [-2.871, 3.625, 19.869], [-3.433, 6.368, 19.909], [-8.333, 4.712, 19.902], [-0.118, 3.054, 19.9], [-0.686, 5.801, 19.866], [-6.147, 6.898, 19.912], [2.058, 5.254, 19.874]]}}, {"contact_face": "(211)", "contact_strains_percent": [6.2, -2.5], "area_angstrom2": 76.4, "formula": "Al39Sb33W60", "electron_barrier_eV": 0.72, "hole_barrier_eV": 0.85, "interface_energy_J_per_m2": null, "k_mesh": [4, 4, 1], "largest_force_eV_per_angstrom": 0.048, "relaxation_settled": true, "thickest_mixed_layer_angstrom": 0.0, "contact_atoms": 60, "contact_atoms_over_3.6_angstrom_from_the_semiconductors": 36, "structure_from_the_learned_potential": {"lattice_angstrom": [[8.74, 0.0, 0.0], [0.0, 8.74, 0.0], [-3.285, 4.25, 38.578]], "species": ["W", "W", "W", "W", "W", "W", "W", "W", "W", "W", "W", "W", "W", "W", "W", "W", "W", "W", "Al", "Al", "Al", "Al", "Al", "Sb", "Sb", "Sb", "Sb", "Sb", "Al", "Al", "Al", "Al", "Sb", "Sb", "Sb", "Sb", "Al", "Al", "Al", "Al", "Sb", "Sb", "Sb", "Sb", "Al", "Al", "Al", "Al", "Sb", "Sb", "Sb", "Sb", "Al", "Al", "Al", "Al", "Sb", "Sb", "Sb", "Sb", "Al", "Al", "Al", "Al", "Sb", "Sb", "Sb", "Sb", "Al", "Al", "Al", "Al", "Sb", "Sb", "Sb", "Sb", "Al", "Al", "Al", "Al", "Sb", "Sb", "Sb", "Al", "Sb", "Al", "Al", "Al", "Al", "Al", "W", "W", "W", "W", "W", "W", "W", "W", "W", "W", "W", "W", "W", "W", "W", "W", "W", "W", "W", "W", "W", "W", "W", "W", "W", "W", "W", "W", "W", "W", "W", "W", "W", "W", "W", "W", "W", "W", "W", "W", "W", "W"], "cartesian_positions_angstrom": [[6.034, 0.028, -15.483], [6.032, 4.412, -15.483], [0.197, 4.408, -15.484], [0.197, 0.032, -15.483], [3.119, 4.406, -15.468], [3.119, 0.034, -15.468], [7.93, 6.59, -14.235], [7.886, 2.222, -14.232], [5.004, 2.22, -14.213], [2.079, 2.221, -14.215], [5.024, 6.59, -14.206], [2.101, 6.592, -14.208], [4.086, 0.034, -12.999], [4.086, 4.407, -12.996], [1.239, 4.413, -12.943], [1.234, 0.036, -12.94], [7.03, 8.756, -12.928], [7.028, 4.424, -12.927], [0.092, 2.23, -11.848], [5.878, 2.205, -11.766], [2.951, 2.2, -11.761], [2.969, 6.574, -11.729], [5.703, 6.575, -11.679], [8.658, 6.585, -11.526], [2.22, 4.31, -10.133], [2.235, 0.025, -10.131], [6.512, 0.067, -10.055], [6.527, 4.288, -10.054], [0.0, -0.012, -8.517], [0.002, 4.342, -8.504], [4.364, 4.38, -8.499], [4.362, 0.035, -8.486], [4.364, 6.571, -6.976], [4.361, 2.207, -6.95], [0.007, 6.54, -6.977], [0.011, 2.165, -6.96], [6.555, 2.185, -5.408], [6.555, 6.555, -5.408], [2.185, 2.185, -5.408], [2.185, 6.555, -5.408], [6.555, 4.37, -3.863], [6.555, 0.0, -3.863], [2.185, 4.37, -3.863], [2.185, 0.0, -3.863], [0.0, 0.0, -2.318], [0.0, 4.37, -2.318], [4.37, 0.0, -2.318], [4.37, 4.37, -2.318], [0.0, 2.185, -0.772], [0.0, 6.555, -0.772], [4.37, 2.185, -0.772], [4.37, 6.555, -0.772], [2.185, 6.555, 0.772], [2.185, 2.185, 0.772], [6.555, 6.555, 0.772], [6.555, 2.185, 0.772], [2.185, 0.0, 2.318], [2.185, 4.37, 2.318], [6.555, 0.0, 2.318], [6.555, 4.37, 2.318], [4.37, 4.37, 3.863], [4.37, 0.0, 3.863], [0.0, 4.37, 3.863], [0.0, 0.0, 3.863], [4.37, 6.555, 5.408], [4.37, 2.185, 5.408], [0.0, 6.555, 5.408], [0.0, 2.185, 5.408], [6.55, 2.208, 6.91], [6.559, 6.519, 6.883], [2.188, 2.214, 6.996], [2.179, 6.503, 6.983], [6.593, 8.71, 8.345], [6.551, 4.388, 8.454], [2.157, 8.712, 8.515], [2.192, 4.376, 8.671], [4.463, 0.006, 9.897], [8.638, 0.195, 10.034], [8.612, 4.251, 10.134], [4.495, 4.446, 10.151], [8.564, 6.638, 11.558], [2.037, 2.018, 11.585], [5.121, 2.035, 11.592], [7.964, 2.148, 11.64], [4.695, 6.768, 11.693], [7.791, 4.319, 12.994], [1.914, 4.35, 13.047], [1.883, 8.512, 13.059], [7.485, 8.69, 13.055], [4.743, 4.343, 13.066], [6.537, 6.433, 14.01], [6.563, 2.15, 14.131], [3.634, 2.083, 14.156], [0.702, 2.09, 14.18], [0.739, 6.436, 14.2], [3.561, 6.488, 14.198], [5.654, 8.645, 15.32], [8.57, 8.645, 15.439], [5.664, 4.297, 15.47], [8.573, 4.277, 15.474], [2.759, 8.666, 15.474], [2.76, 4.254, 15.49], [4.667, 6.477, 16.686], [4.667, 2.087, 16.686], [7.556, 6.471, 16.698], [7.557, 2.09, 16.711], [1.732, 2.095, 16.724], [1.738, 6.462, 16.753], [6.61, 4.284, 17.978], [6.602, 8.65, 17.939], [3.706, 4.278, 17.979], [3.708, 8.655, 17.972], [0.782, 4.281, 17.988], [0.779, 8.65, 17.979], [5.629, 2.094, 19.255], [5.626, 6.471, 19.254], [2.716, 2.095, 19.262], [2.716, 6.468, 19.264], [8.533, 2.093, 19.261], [8.529, 6.471, 19.259], [4.678, 8.653, 20.536], [4.677, 4.284, 20.537], [1.756, 8.652, 20.543], [1.758, 4.283, 20.546], [7.582, 8.653, 20.532], [7.585, 4.284, 20.539], [3.69, 6.47, 21.834], [3.69, 2.098, 21.819], [0.777, 6.47, 21.835], [0.78, 2.098, 21.834], [6.602, 6.47, 21.825], [6.607, 2.098, 21.822]]}, "structure_relaxed_in_r2scan": {"lattice_angstrom": [[8.74, 0.0, 0.0], [0.0, 8.74, 0.0], [-3.237, 4.246, 38.555]], "species": ["W", "W", "W", "W", "W", "W", "W", "W", "W", "W", "W", "W", "W", "W", "W", "W", "W", "W", "Al", "Al", "Al", "Al", "Al", "Sb", "Sb", "Sb", "Sb", "Sb", "Al", "Al", "Al", "Al", "Sb", "Sb", "Sb", "Sb", "Al", "Al", "Al", "Al", "Sb", "Sb", "Sb", "Sb", "Al", "Al", "Al", "Al", "Sb", "Sb", "Sb", "Sb", "Al", "Al", "Al", "Al", "Sb", "Sb", "Sb", "Sb", "Al", "Al", "Al", "Al", "Sb", "Sb", "Sb", "Sb", "Al", "Al", "Al", "Al", "Sb", "Sb", "Sb", "Sb", "Al", "Al", "Al", "Al", "Sb", "Sb", "Sb", "Al", "Sb", "Al", "Al", "Al", "Al", "Al", "W", "W", "W", "W", "W", "W", "W", "W", "W", "W", "W", "W", "W", "W", "W", "W", "W", "W", "W", "W", "W", "W", "W", "W", "W", "W", "W", "W", "W", "W", "W", "W", "W", "W", "W", "W", "W", "W", "W", "W", "W", "W"], "cartesian_positions_angstrom": [[6.022, 0.024, -15.483], [6.018, 4.401, -15.483], [0.186, 4.398, -15.48], [0.189, 0.026, -15.477], [3.105, 4.396, -15.477], [3.105, 0.028, -15.475], [7.898, 6.578, -14.21], [7.87, 2.212, -14.228], [4.997, 2.21, -14.218], [2.066, 2.217, -14.216], [5.0, 6.584, -14.202], [2.078, 6.582, -14.206], [4.103, 0.03, -13.037], [4.112, 4.398, -13.035], [1.267, 4.389, -12.932], [1.251, 0.038, -12.938], [7.032, 8.768, -12.932], [7.037, 4.392, -12.928], [0.086, 2.218, -11.859], [5.786, 2.2, -11.746], [2.993, 2.205, -11.776], [3.035, 6.573, -11.75], [5.723, 6.569, -11.688], [8.727, 6.585, -11.565], [2.207, 4.328, -10.117], [2.231, 0.044, -10.125], [6.546, 0.071, -10.079], [6.554, 4.302, -10.077], [0.019, -0.015, -8.52], [0.012, 4.368, -8.502], [4.379, 4.37, -8.532], [4.383, 0.026, -8.517], [4.366, 6.563, -6.979], [4.366, 2.2, -6.957], [-0.001, 6.552, -6.952], [0.008, 2.174, -6.96], [6.555, 2.185, -5.408], [6.555, 6.555, -5.408], [2.185, 2.185, -5.408], [2.185, 6.555, -5.408], [6.555, 4.37, -3.863], [6.555, 0.0, -3.863], [2.185, 4.37, -3.863], [2.185, 0.0, -3.863], [0.0, 0.0, -2.318], [0.0, 4.37, -2.318], [4.37, 0.0, -2.318], [4.37, 4.37, -2.318], [0.0, 2.185, -0.772], [0.0, 6.555, -0.772], [4.37, 2.185, -0.772], [4.37, 6.555, -0.772], [2.185, 6.555, 0.772], [2.185, 2.185, 0.772], [6.555, 6.555, 0.772], [6.555, 2.185, 0.772], [2.185, 0.0, 2.318], [2.185, 4.37, 2.318], [6.555, 0.0, 2.318], [6.555, 4.37, 2.318], [4.37, 4.37, 3.863], [4.37, 0.0, 3.863], [0.0, 4.37, 3.863], [0.0, 0.0, 3.863], [4.37, 6.555, 5.408], [4.37, 2.185, 5.408], [0.0, 6.555, 5.408], [0.0, 2.185, 5.408], [6.548, 2.214, 6.923], [6.555, 6.522, 6.902], [2.192, 2.226, 7.004], [2.183, 6.515, 6.983], [6.568, 8.722, 8.371], [6.547, 4.388, 8.477], [2.13, 8.729, 8.521], [2.202, 4.392, 8.666], [4.427, 0.025, 9.922], [8.619, 0.182, 10.07], [8.631, 4.22, 10.151], [4.494, 4.484, 10.201], [8.54, 6.6, 11.599], [2.11, 2.02, 11.67], [5.202, 2.02, 11.697], [8.064, 2.14, 11.716], [4.702, 6.817, 11.75], [7.635, 4.304, 13.043], [1.815, 4.365, 13.058], [1.937, 8.467, 13.065], [7.494, 8.685, 13.076], [4.663, 4.342, 13.103], [6.508, 6.454, 14.012], [6.561, 2.113, 14.18], [3.617, 2.054, 14.193], [0.698, 2.064, 14.194], [0.719, 6.444, 14.244], [3.535, 6.484, 14.224], [5.647, 8.638, 15.35], [8.557, 8.627, 15.462], [5.682, 4.282, 15.467], [8.579, 4.267, 15.476], [2.763, 8.656, 15.508], [2.774, 4.244, 15.469], [4.672, 6.463, 16.697], [4.672, 2.081, 16.706], [7.561, 6.454, 16.724], [7.571, 2.082, 16.735], [1.744, 2.086, 16.735], [1.74, 6.456, 16.753], [6.632, 4.273, 17.962], [6.61, 8.639, 17.934], [3.727, 4.272, 17.971], [3.724, 8.642, 17.978], [0.806, 4.268, 17.975], [0.791, 8.645, 17.972], [5.632, 2.086, 19.26], [5.63, 6.455, 19.266], [2.729, 2.085, 19.266], [2.73, 6.459, 19.262], [8.55, 2.083, 19.265], [8.54, 6.459, 19.257], [4.706, 8.642, 20.535], [4.704, 4.272, 20.53], [1.786, 8.642, 20.531], [1.79, 4.272, 20.532], [7.604, 8.643, 20.516], [7.612, 4.272, 20.521], [3.714, 6.456, 21.824], [3.717, 2.088, 21.826], [0.792, 6.459, 21.82], [0.797, 2.087, 21.83], [6.63, 6.458, 21.817], [6.635, 2.086, 21.826]]}}], "notes_on_the_results": {"why_null": "Values of interface_energy_J_per_m2 and interface_energy_with_no_reservoir_J_per_m2 that aren't known to be sound are left out.", "notes": ["the search could add or remove atoms at the chemical potentials given, as if from a reservoir"]}, "run_times": ["structure search with the learned potential PET-MAD, 3 runs (68 to 132 atoms): 260 to 619 s each on 16 vCPUs (AMD EPYC, Intel Xeon).", "r²SCAN relaxation in our DFT code, 3 runs (68 to 132 atoms): 75 to 387 s each on 16 vCPUs (AMD EPYC, Intel Xeon).", "r²SCAN single point in our DFT code (68 atoms): 162 s on 16 vCPUs (AMD EPYC).", "r²SCAN single point in our DFT code, 2 runs (94 to 132 atoms): 206 to 744 s each on 16 vCPUs (AMD EPYC, Intel Xeon)."]}